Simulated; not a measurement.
{"formula": "La2MgRh3Ge4", "space_group": "P-4m2", "property": "relaxed structure and formation energy", "method": {"name": "r²SCAN", "program": "dft", "known_error": "On alloys and other crystals with few anions or none in our tests, it missed measured formation enthalpies by 0.05 eV per atom and volumes by 1.5% on average. Its competing phases and elements may have used any of our builds. Put on one zero, their energies agreed within 0.13 meV per atom in nine of ten, but about one magnetic run in fifty ended in another state."}, "notes": ["A learned potential took the relaxation's first steps, and DFT finished it. No distortion of lower symmetry was looked for, except any that an order of spins or orbitals brings, so the crystal may be unstable against one.", "The hull is built from a list of measured and predicted phases of these elements, in the same method. Most of those were relaxed by a learned potential and then loosely by DFT, which in a few left the potential's cell as it was.", "In our tests the cohesive energies of 22 transition metals missed by 0.4 eV per atom on average, and a compound carries its elements' errors in proportion.", "The states at the Fermi level are averaged over about 0.1 eV.", "A label such as Rh1 counts that element's sites, in the structure's order.", "The formation energy is relative to double hcp La, hcp Mg, fcc Rh and diamond Ge.", "Our list of phases has no other structure of this formula, so none was compared."], "structure": {"cell": {"a": 4.314, "c": 10.446}, "sites": [["La", "2g", 0, 0.5, 0.2623], ["Mg", "1a", 0, 0, 0], ["Rh", "1b", 0.5, 0.5, 0], ["Rh", "2g", 0, 0.5, 0.6178], ["Ge", "1c", 0.5, 0.5, 0.5], ["Ge", "1d", 0, 0, 0.5], ["Ge", "2g", 0, 0.5, 0.8546]], "relaxed_in": "r²SCAN", "before_relaxation": {"source": "a calculated one from the Alexandria database", "space_group": "P-4m2", "cell": {"a": 4.333, "c": 10.506}, "sites": [["La", "2g", 0, 0.5, 0.2636], ["Mg", "1a", 0, 0, 0], ["Rh", "1b", 0.5, 0.5, 0], ["Rh", "2g", 0, 0.5, 0.6194], ["Ge", "1c", 0.5, 0.5, 0.5], ["Ge", "1d", 0, 0, 0.5], ["Ge", "2g", 0, 0.5, 0.8551]]}}, "values": {"formation_energy_eV_per_atom": -0.832, "energy_above_hull_meV_per_atom": 56, "cohesive_energy_eV_per_atom": 4.97, "band_gap_eV": 0.0, "states_at_fermi_level_per_eV_per_atom": 0.59, "unenhanced_sommerfeld_coefficient_mJ_per_K2_per_mol_of_atoms": 1.4, "density_g_per_cm3": 7.7, "volume_Å3_per_atom": 19.44, "magnetic_order": "none", "dimensions_of_bonding": 3, "is_polar": false, "nearest_neighbours_Å": {"Rh–Ge": 2.47, "Mg–Ge": 2.64, "La–Ge": 3.29}, "neighbours": {"La": "8 Ge at 3.29 Å, 6 Rh (4 at 3.30 and 2 at 3.49 Å) and 2 Mg at 3.49 Å", "Mg": "4 Ge at 2.64 Å, 4 Rh at 3.05 Å and 4 La at 3.49 Å", "Rh1": "4 Ge at 2.64 Å, 4 Mg at 3.05 Å and 4 La at 3.49 Å", "Rh2": "5 Ge (1 at 2.47 and 4 at 2.48 Å) and 4 La at 3.30 Å", "Ge1 and Ge2": "4 Rh at 2.48 Å, 4 Ge at 3.05 Å and 4 La at 3.29 Å", "Ge3": "3 Rh (1 at 2.47 and 2 at 2.64 Å), 2 Mg at 2.64 Å and 4 La at 3.29 Å"}, "shortest_distances_of_other_pairs_Å": {"Rh–Rh": 3.92}, "lowest_mixture_of_other_formulas": [{"formula": "LaRh2Ge2", "space_group": "I4/mmm", "share_of_atoms": 0.722, "formation_energy_eV_per_atom": -0.967, "structure_is_from": "the Materials Project"}, {"formula": "La4Mg5Ge6", "space_group": "Cmc2_1", "share_of_atoms": 0.167, "formation_energy_eV_per_atom": -0.749}, {"formula": "Mg2Ge", "space_group": "Fm-3m", "share_of_atoms": 0.067, "formation_energy_eV_per_atom": -0.351, "structure_is_from": "the Materials Project"}, {"formula": "LaRhGe2", "space_group": "Cmcm", "share_of_atoms": 0.044, "formation_energy_eV_per_atom": -0.931, "structure_is_from": "the Materials Project"}], "energy_above_that_mixture_meV_per_atom": 56}, "notes_on_the_results": {"notes": ["No lower state came from starting with parallel or opposed spins."]}, "run_times": {"relaxation_and_ground_state": ["The learned potential PET-MAD, first guess at the structure, which DFT may not use (10 atoms): 12 s on 4 vCPUs (AMD EPYC).", "r²SCAN single point, 9 runs (10 atoms): from 10 s (256 k-points, light settings) to 26 s (192 k-points, spin-polarised, light settings) on 4 vCPUs (AMD EPYC), summing to 2.8 min.", "r²SCAN single point, 3 runs (20 atoms, spin-polarised, light settings): from 17 s (100 k-points) to 29 s (128 k-points) on 16 vCPUs (AMD EPYC), summing to 66 s.", "r²SCAN relaxation (10 atoms, 196 k-points, 5 steps): 30 s on 4 vCPUs (AMD EPYC).", "r²SCAN single point with band energies (10 atoms, 256 k-points, bands at 115 k-points): 14 s on 16 vCPUs (AMD EPYC).", "Together these used 35 vCPU-minutes."]}}